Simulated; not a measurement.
{"material": "amorphous Zr₅₁Bi₃₀Ti₁₉ oxide", "nominal_atomic_percent": {"Bi": 10.53, "O": 64.91, "Ti": 6.67, "Zr": 17.89}, "how_its_cells_were_made": "The learned potential PET-MAD-S 1.6 cooled 6 melts of about 101 atoms (starting temperature 3600 to 4300 K) at 79 to 94 K/ps, with its pressure corrected to DFT's, to 45% of their starting temperature, and then to 300 K in a few ps. VASP, in r²SCAN+rVV10 without spin, then relaxed each glass's atoms and volume at 0 K. Springs kept the hot anions from pairing. So fast a quench leaves more disorder than a real glass has, and the composition may really crystallise or unmix.", "cell": "Number 3 of 6. One cell's values scatter about the glass's.", "atoms_in_the_cell": {"Bi": 12, "O": 66, "Ti": 6, "Zr": 18}, "structure": {"method": "A learned potential's quench, last relaxed in r²SCAN+rVV10 by our DFT code.", "cubic_cell_side_angstrom": 11.293, "positions_angstrom": {"Bi": [[8.83, 10.89, 10.04], [0.14, 10.56, 7.5], [4.52, 3.74, 0.82], [6.3, 5.88, 3.33], [0.73, 5.15, 0.56], [2.97, 0.73, 8.54], [5.62, 0.25, 6.33], [3.42, 2.63, 4.06], [8.95, 7.3, 1.56], [8.65, 3.75, 0.81], [10.94, 2.22, 3.63], [7.65, 6.36, 8.72]], "O": [[6.12, 5.22, 10.07], [4.43, 8.95, 6.79], [5.59, 2.11, 5.2], [4.68, 4.46, 4.32], [10.85, 7.46, 8.03], [1.74, 8.62, 9.67], [4.68, 6.06, 1.66], [1.67, 2.8, 8.38], [7.99, 1.28, 8.93], [10.81, 10.68, 4.0], [4.49, 9.1, 2.03], [7.15, 9.53, 5.18], [7.75, 7.51, 10.51], [0.81, 1.1, 6.67], [0.04, 7.08, 10.85], [6.8, 7.8, 1.9], [10.15, 2.82, 5.64], [8.53, 0.57, 0.63], [4.29, 0.7, 0.82], [10.94, 3.3, 11.08], [2.71, 6.7, 8.28], [5.83, 7.41, 8.25], [2.73, 2.91, 1.9], [7.12, 3.42, 7.57], [6.15, 2.51, 10.92], [6.36, 2.77, 2.18], [4.86, 1.55, 8.45], [7.6, 3.92, 4.79], [1.25, 5.23, 9.75], [8.74, 6.35, 3.62], [1.57, 3.24, 4.99], [11.06, 4.69, 3.85], [0.19, 6.95, 5.25], [4.5, 4.21, 7.5], [1.27, 4.8, 6.82], [10.36, 9.82, 0.16], [9.96, 8.92, 5.58], [2.35, 8.84, 3.79], [10.0, 5.37, 1.08], [9.07, 3.35, 2.89], [3.81, 3.82, 10.01], [9.59, 0.0, 6.87], [9.45, 5.52, 6.18], [11.15, 8.78, 2.29], [6.28, 10.33, 0.22], [6.39, 6.03, 5.92], [4.57, 7.98, 10.65], [7.79, 1.04, 5.64], [1.81, 1.58, 10.64], [2.08, 7.39, 1.3], [0.14, 0.85, 1.66], [4.89, 10.52, 4.5], [2.38, 0.56, 3.38], [2.43, 5.97, 3.93], [7.43, 5.47, 1.22], [5.33, 7.74, 4.16], [1.32, 9.78, 5.89], [6.56, 0.28, 2.86], [9.07, 0.91, 3.44], [3.44, 0.53, 6.35], [4.01, 10.21, 9.38], [10.45, 2.87, 8.16], [2.25, 10.27, 0.63], [10.71, 0.63, 9.59], [8.44, 9.65, 2.94], [8.16, 7.81, 7.1]], "Ti": [[0.26, 2.23, 9.78], [0.5, 2.88, 6.75], [1.14, 5.32, 4.95], [9.88, 7.28, 6.49], [9.27, 4.86, 4.49], [0.94, 7.06, 9.17]], "Zr": [[5.83, 4.13, 5.98], [0.34, 8.79, 4.3], [4.32, 9.95, 0.16], [2.7, 4.61, 8.4], [6.06, 6.8, 0.11], [8.75, 2.03, 7.3], [5.7, 3.25, 9.12], [6.29, 9.5, 3.14], [3.4, 7.42, 2.75], [6.14, 7.99, 6.19], [0.86, 8.79, 0.41], [8.91, 10.64, 4.95], [2.92, 10.56, 4.78], [7.38, 2.09, 3.78], [9.97, 10.73, 1.98], [6.39, 0.91, 0.93], [3.97, 8.28, 8.65], [2.13, 0.94, 1.25]]}}, "density": {"method": "The volume that VASP's r²SCAN+rVV10 gave after the learned potential's quench.", "known_error": "It was 4% from the measured density (root mean square) in 45 oxide glasses and dense films.", "g_per_cm3": 6.33}, "thermal_conductivity": {"method": "Calculated by the harmonic theory of Allen and Feldman, in r²SCAN+rVV10 without spin, by our plane-wave PAW DFT code. That relaxed the cell's atoms again at its volume, to 0.003 eV/Å, and found its force constants by perturbation theory, at 500 eV and Γ. They were interpolated to 4×4×4 wavevectors, with the long-ranged forces of the Born charges. A mode's diffusivity sums its couplings to the others by the heat flux, and we gave that sum's delta function a Gaussian's standard deviation of 1 meV, which is four spacings of the lower half of the modes. The modes have Bose–Einstein statistics, and the structure is frozen at every temperature. Anharmonicity, the long free paths of sound waves, any electrons' heat and a film's interfaces are left out.", "known_error": "It usually reads low, and it failed its check on films. For about 55 bulk oxide glasses at room temperature, it gave a median 0.8 of the measured value, and 0.65 to 1.1 for eight in ten. About a quarter of those were measured as diffusivities, which we multiplied by our own heat capacities. For 19 oxide and nitride films the median was 0.8 too, but that range was 0.5 to 1.6, and it predicted the changes between one laboratory's films no better than assuming none. In–Zn and In–Ga–Zn oxides read 0.45 to 0.75, and no oxide of Hf or Zr could be checked. Other temperatures are nearly unchecked, and the cold values can be much lower still, as Si₃N₄'s was at 100 K.", "at_300_k_w_per_m_k": 0.785, "along_x_y_and_z_at_300_k_w_per_m_k": [0.786, 0.776, 0.794], "by_temperature_w_per_m_k": {"100 K": 0.372, "150 K": 0.533, "200 K": 0.648, "250 K": 0.729, "300 K": 0.785, "400 K": 0.855, "500 K": 0.893, "600 K": 0.915}}, "dielectric_response": {"method": "Perturbation theory in r²SCAN+rVV10 by our DFT code, on a shifted 2×2×2 mesh, with the ions' part from the harmonic modes at Γ. One soft mode can dominate that part in a cell.", "known_error": "These weren't themselves checked against measurements. In 356 oxide cells both constants were a median 2% above those of a method in VASP, whose static constant erred by about 25% against measured oxides. That one was 1.6 to 1.8 times too high for five of nine films with much La or Zr, and only 0.4 to 0.6 of the four highest measured constants, those of Nb₂O₅, SrTa₂O₆, LaLuO₃ and a bismuth borate.", "electronic_dielectric_constant": 4.97, "static_dielectric_constant": 29.5, "mean_born_charges_e": {"Bi": 4.26, "O": -2.67, "Ti": 4.82, "Zr": 5.35}}, "run_times": ["r²SCAN+rVV10 relaxation, perturbation theory with a field and Allen–Feldman sums in our DFT code (102 atoms): 641 s on 16 vCPUs (AMD EPYC)."]}